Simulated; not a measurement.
{"material": "amorphous SiO₂/largely crystalline HfO₂ with an oxide layer of 75% Ta and 25% Mg", "family": "dipole layers between amorphous silica and largely crystalline hafnia", "design": {"dopant": "Mg", "codopant": "Ta", "share": 75}, "added_cations_1e14_per_cm2": {"Mg": 1.81, "Ta": 5.44}, "method": "Learned potentials made this structure. NEP89 quenched the two films, and PET-MAD relaxed them, and then, with every mass set to 25 u, melted the middle of the stack at 5000 K, held it at 3200 K for 4.5 ps, cooled it to 1400 K in 9 ps and then to 100 K, and relaxed it. r²SCAN at 500 eV (PAW, Γ point, dipole correction) then relaxed it for up to 12 steps, towards 0.12 eV/Å. Atoms tagged 0 stayed where the potentials put them, and those tagged 2 moved as one body. The undoped stacks' and crystalline oxides' values were calculated beforehand in the DFT code, with the same PAW files. A threshold shift is the vacuum step of a blank, which is the same stack with a layer of HfO₂, less this stack's.", "check_against_measurements": "This method missed its check: for six elements, differences between mean shifts were 0.32 V off, where 0.25 was allowed and predicting no change gives 0.44. That supports a large change's direction, and not its size. The other quantities are unchecked.", "limits": "There is no silicon channel, gate metal or fixed charge, and the layer was put at the interface by hand. The potentials have no explicit long-range electrostatics. PET-MAD's energies favour large dipoles more than r²SCAN's do, so it probably exaggerates differences between layers. The slab's free faces can set its gap. The melt's height is fixed by an assumed volume for each oxide, which the added thickness mostly repeats.", "note": "This is one small glass. Its step scatters from glass to glass by 0.6 to 1.2 V, depending on the layer, so only the mean of many is a prediction. A state's shares are as the DFT code divides it among the atoms, and another division would give other shares.", "zero_of_the_shifts": "The blank only adds HfO₂ to HfO₂, which should shift nothing, yet its vacuum step lies 0.26 ± 0.05 V from that of the stack with no layer, for an unknown cause. So the zero of these shifts is unsure by about that much, and those from the blank were mostly more negative than the measured ones. This layer's mean shift is negative from the blank and positive from the stack with no layer, so the calculation doesn't show which way it moves a threshold.", "threshold_shift_of_all_cells_V": {"mean": -0.148, "standard_error": 0.067, "cells": 127, "mean_from_the_stack_with_no_layer": 0.116}, "r2SCAN": {"vacuum_step_hafnia_less_silica_eV": -1.904, "slab_gap_eV": 3.859, "highest_filled_state_shares": {"Si": 0.03, "O": 0.95, "Hf": 0.0, "Ta": 0.02, "Mg": 0.0}, "lowest_empty_state_shares": {"Si": 0.0, "O": 0.43, "Hf": 0.33, "Ta": 0.23, "Mg": 0.0}, "threshold_shift_V": 0.377, "largest_force_left_eV_per_angstrom": 0.095, "dopants": {"Mg": {"effective_coordination_number": 4.64, "oxygen_bond_angstrom": 2.062, "share_of_its_oxygens_on_Si": 0.1, "share_of_its_oxygens_on_Hf": 0.6}, "Ta": {"effective_coordination_number": 4.42, "oxygen_bond_angstrom": 1.902, "share_of_its_oxygens_on_Si": 0.28, "share_of_its_oxygens_on_Hf": 0.52}}, "Si_O_Si_bridges": 45, "oxygens_on_one_Si": 7, "O_O_bonds": 0}, "structure_from_the_learned_potentials": {"cell_angstrom": [10.5, 10.5, 29.0], "elements": "Si O O O O O O O O O Si O Si O O Si Si Si O O O O Si O O O O O Si O O Si O O O Si Si O O O O O O O O Si O Si O O Si Si Si O Si Si Si Si O O Si O O Si O O O Si O O Si O O O Hf Hf Hf O O Hf Hf O O O O Hf O O O Hf O O Hf O O O Hf O O Hf Hf Hf O Hf O O O O Hf O Hf O O O Hf Hf O O O O Hf O Hf O Hf O O O O Hf O O O O O O O Hf O O O O Hf Hf Ta Mg O O O O O O O Ta O O O O Mg O O O O Ta O Ta Ta Ta O", "tags": "1011111110001011000010010010010011111100010010001011111110001100110001112112111111112222111212121212212112212222211121222121221212221121112112221111111111111111111111111", "positions_angstrom": [[7.856, 4.396, 12.849], [1.604, 3.578, 8.413], [8.748, 1.626, 9.65], [0.915, 5.245, 10.261], [8.044, 5.818, 12.072], [8.087, 9.63, 9.545], [7.25, 0.611, 11.595], [5.347, 4.364, 10.055], [3.745, 9.045, 12.349], [5.848, 6.997, 8.776], [1.526, 3.075, 6.88], [8.261, 9.441, 5.149], [8.461, 1.67, 11.276], [1.726, 1.472, 6.815], [9.888, 7.561, 11.587], [1.795, 6.61, 10.373], [8.939, 3.014, 5.795], [4.393, 4.19, 6.822], [9.164, 0.213, 7.272], [5.529, 4.785, 5.764], [4.484, 1.595, 9.868], [5.599, 0.946, 5.978], [9.341, 0.075, 5.654], [9.74, 1.016, 12.024], [7.541, 5.536, 7.333], [2.897, 3.779, 6.216], [4.808, 2.838, 12.125], [0.413, 10.182, 5.392], [8.28, 0.438, 8.592], [1.866, 6.973, 11.999], [4.138, 5.215, 8.055], [7.196, 8.347, 5.781], [5.68, 7.55, 13.748], [7.503, 8.397, 11.72], [0.534, 10.468, 9.976], [0.657, 1.017, 11.236], [1.536, 9.408, 9.255], [6.368, 4.407, 13.433], [1.435, 9.415, 7.632], [3.192, 10.084, 5.744], [8.231, 4.339, 5.092], [0.703, 2.548, 10.681], [5.116, 2.912, 7.518], [6.744, 0.899, 8.307], [8.339, 6.799, 9.588], [7.1, 5.345, 5.774], [7.702, 2.66, 6.819], [7.386, 6.855, 8.277], [2.956, 9.867, 9.874], [7.171, 6.848, 5.093], [1.508, 3.747, 9.989], [4.797, 5.882, 9.488], [4.464, 3.084, 10.559], [8.133, 3.147, 11.845], [4.4, 10.498, 9.532], [8.419, 7.08, 11.161], [7.051, 9.708, 10.801], [1.708, 10.411, 6.376], [7.702, 8.119, 7.31], [9.097, 1.572, 5.003], [4.823, 4.003, 13.241], [5.522, 9.664, 10.348], [4.488, 10.1, 7.973], [6.295, 1.896, 7.116], [1.155, 7.878, 9.608], [1.842, 0.624, 12.255], [5.653, 8.899, 5.799], [4.717, 10.113, 6.364], [10.487, 3.394, 6.306], [2.972, 3.664, 10.591], [0.486, 7.456, 12.771], [3.302, 6.474, 9.92], [4.702, 5.899, 23.996], [1.155, 5.936, 20.306], [5.187, 5.924, 18.591], [6.141, 9.402, 22.47], [0.171, 2.467, 18.377], [9.06, 7.801, 18.117], [1.036, 2.117, 16.517], [7.736, 0.541, 19.757], [2.553, 7.676, 19.911], [3.751, 9.33, 20.094], [8.846, 2.439, 19.258], [6.439, 5.848, 20.336], [2.26, 5.901, 23.945], [0.89, 2.402, 22.465], [9.953, 9.401, 23.996], [5.026, 0.652, 22.179], [6.412, 9.384, 20.234], [5.025, 2.412, 18.622], [6.101, 0.72, 18.506], [10.275, 7.652, 22.182], [5.154, 9.329, 18.502], [5.027, 7.65, 22.183], [6.475, 2.39, 20.384], [10.276, 4.152, 22.18], [2.213, 7.587, 16.401], [2.26, 2.402, 23.938], [3.726, 5.993, 20.067], [8.807, 4.15, 23.573], [6.144, 2.401, 22.475], [7.667, 4.102, 19.906], [9.953, 5.901, 23.996], [7.867, 7.672, 19.887], [2.898, 8.109, 14.599], [5.026, 4.15, 22.182], [2.302, 0.649, 21.983], [4.261, 3.414, 14.625], [0.892, 5.902, 22.47], [2.26, 9.405, 23.943], [3.554, 4.149, 23.571], [7.511, 2.404, 23.952], [7.554, 4.147, 21.989], [5.226, 5.454, 16.54], [2.441, 4.262, 19.896], [10.399, 6.09, 18.358], [7.554, 0.656, 21.989], [1.106, 2.489, 20.256], [7.553, 7.651, 21.988], [4.701, 9.4, 23.994], [3.554, 0.649, 23.568], [1.029, 4.283, 18.398], [6.141, 5.9, 22.472], [6.151, 9.332, 16.673], [3.555, 7.65, 23.572], [7.511, 9.404, 23.943], [8.352, 9.532, 15.002], [2.304, 4.153, 21.984], [1.21, 9.374, 20.386], [8.806, 7.65, 23.572], [9.955, 2.4, 23.994], [10.275, 0.65, 22.178], [8.793, 4.422, 14.177], [3.772, 4.315, 18.303], [4.702, 2.398, 23.997], [3.604, 2.322, 19.973], [8.92, 9.427, 20.189], [2.477, 0.487, 19.917], [7.511, 5.902, 23.945], [5.334, 6.671, 11.134], [8.918, 5.769, 19.748], [2.304, 7.651, 21.988], [0.891, 9.401, 22.468], [8.807, 0.651, 23.573], [2.488, 9.746, 13.49], [7.437, 8.231, 13.853], [0.748, 8.951, 13.324], [1.234, 7.696, 18.397], [1.006, 0.624, 18.503], [10.46, 6.444, 13.873], [2.509, 5.536, 16.03], [3.843, 2.348, 16.89], [1.624, 9.573, 16.463], [7.955, 8.981, 16.67], [9.315, 4.858, 17.048], [6.413, 7.581, 18.462], [3.8, 7.65, 17.95], [0.311, 6.767, 16.354], [10.382, 9.371, 18.765], [6.304, 4.065, 18.458], [3.91, 5.327, 13.023], [3.556, 0.221, 18.074], [8.04, 7.065, 15.513], [2.379, 0.803, 16.567], [3.032, 0.534, 14.8], [3.84, 4.304, 16.235], [9.385, 5.803, 15.389], [4.375, 7.148, 12.603], [8.597, 10.378, 17.838]]}, "structure_after_r2SCAN": {"cell_angstrom": [10.5, 10.5, 29.0], "elements": "Si O O O O O O O O O Si O Si O O Si Si Si O O O O Si O O O O O Si O O Si O O O Si Si O O O O O O O O Si O Si O O Si Si Si O Si Si Si Si O O Si O O Si O O O Si O O Si O O O Hf Hf Hf O O Hf Hf O O O O Hf O O O Hf O O Hf O O O Hf O O Hf Hf Hf O Hf O O O O Hf O Hf O O O Hf Hf O O O O Hf O Hf O Hf O O O O Hf O O O O O O O Hf O O O O Hf Hf Ta Mg O O O O O O O Ta O O O O Mg O O O O Ta O Ta Ta Ta O", "tags": "1011111110001011000010010010010011111100010010001011111110001100110001112112111111112222111212121212212112212222211121222121221212221121112112221111111111111111111111111", "positions_angstrom": [[7.906, 4.285, 12.85], [1.604, 3.578, 8.413], [8.792, 1.588, 9.655], [1.006, 5.141, 10.308], [8.088, 5.741, 12.127], [8.101, 9.608, 9.527], [7.312, 0.539, 11.609], [5.434, 4.262, 9.974], [3.788, 8.83, 12.375], [5.848, 6.997, 8.776], [1.526, 3.075, 6.88], [8.261, 9.441, 5.149], [8.517, 1.597, 11.278], [1.726, 1.472, 6.815], [9.917, 7.438, 11.569], [1.872, 6.511, 10.413], [8.939, 3.014, 5.795], [4.393, 4.19, 6.822], [9.164, 0.213, 7.272], [5.529, 4.785, 5.764], [4.537, 1.516, 9.86], [5.599, 0.946, 5.978], [9.341, 0.075, 5.654], [9.802, 0.97, 12.036], [7.541, 5.536, 7.333], [2.897, 3.779, 6.216], [4.92, 2.745, 12.087], [0.413, 10.182, 5.392], [8.28, 0.438, 8.592], [1.877, 6.872, 12.03], [4.138, 5.215, 8.055], [7.196, 8.347, 5.781], [5.727, 7.361, 13.71], [7.554, 8.335, 11.724], [0.56, 10.314, 10.034], [0.73, 0.884, 11.272], [1.582, 9.32, 9.252], [6.436, 4.278, 13.485], [1.435, 9.415, 7.632], [3.192, 10.084, 5.744], [8.231, 4.339, 5.092], [0.851, 2.396, 10.675], [5.116, 2.912, 7.518], [6.744, 0.899, 8.307], [8.334, 6.741, 9.591], [7.1, 5.345, 5.774], [7.702, 2.66, 6.819], [7.386, 6.855, 8.277], [2.998, 9.786, 9.883], [7.171, 6.848, 5.093], [1.588, 3.646, 9.998], [4.881, 5.801, 9.482], [4.554, 3.003, 10.53], [8.163, 3.08, 11.805], [4.439, 10.426, 9.542], [8.425, 6.992, 11.169], [7.096, 9.649, 10.805], [1.708, 10.411, 6.376], [7.702, 8.119, 7.31], [9.097, 1.572, 5.003], [4.899, 3.856, 13.252], [5.559, 9.592, 10.366], [4.488, 10.1, 7.973], [6.295, 1.896, 7.116], [1.29, 7.755, 9.569], [1.885, 0.427, 12.306], [5.653, 8.899, 5.799], [4.717, 10.113, 6.364], [10.487, 3.394, 6.306], [3.068, 3.594, 10.56], [0.482, 7.312, 12.781], [3.44, 6.38, 10.13], [4.798, 5.446, 24.104], [1.234, 5.5, 20.422], [5.239, 5.468, 18.705], [6.237, 8.949, 22.577], [0.233, 2.007, 18.522], [9.097, 7.402, 18.177], [1.136, 1.725, 16.672], [7.82, 0.108, 19.863], [2.61, 7.228, 19.998], [3.829, 8.889, 20.194], [8.905, 2.009, 19.375], [6.506, 5.371, 20.448], [2.356, 5.448, 24.052], [0.986, 1.948, 22.572], [10.049, 8.947, 24.104], [5.122, 0.198, 22.286], [6.5, 8.95, 20.347], [5.074, 1.94, 18.695], [6.202, 0.274, 18.616], [10.371, 7.198, 22.289], [5.24, 8.886, 18.624], [5.123, 7.196, 22.29], [6.541, 1.943, 20.489], [10.372, 3.698, 22.288], [2.304, 7.216, 16.446], [2.356, 1.948, 24.045], [3.796, 5.553, 20.173], [8.903, 3.696, 23.681], [6.24, 1.947, 22.582], [7.712, 3.655, 20.008], [10.049, 5.447, 24.103], [7.941, 7.231, 19.978], [2.868, 7.854, 14.654], [5.122, 3.696, 22.289], [2.398, 0.195, 22.09], [4.308, 3.218, 14.607], [0.988, 5.448, 22.578], [2.356, 8.951, 24.05], [3.65, 3.695, 23.678], [7.607, 1.95, 24.06], [7.65, 3.693, 22.097], [5.281, 5.059, 16.648], [2.49, 3.832, 19.994], [10.444, 5.652, 18.368], [7.65, 0.203, 22.097], [1.179, 2.057, 20.377], [7.649, 7.197, 22.096], [4.797, 8.946, 24.101], [3.65, 0.196, 23.675], [1.038, 3.844, 18.52], [6.237, 5.446, 22.579], [6.265, 8.901, 16.799], [3.651, 7.196, 23.679], [7.607, 8.951, 24.05], [8.422, 9.282, 15.082], [2.4, 3.699, 22.091], [1.296, 8.916, 20.488], [8.902, 7.197, 23.68], [10.051, 1.946, 24.101], [10.371, 0.197, 22.286], [8.888, 4.206, 14.137], [3.799, 3.87, 18.393], [4.798, 1.945, 24.104], [3.678, 1.888, 20.074], [9.0, 8.971, 20.282], [2.579, 0.045, 20.034], [7.607, 5.448, 24.052], [5.576, 6.497, 11.113], [8.973, 5.324, 19.767], [2.4, 7.197, 22.095], [0.987, 8.948, 22.576], [8.903, 0.197, 23.68], [2.504, 9.497, 13.514], [7.482, 8.044, 13.878], [0.732, 8.789, 13.383], [1.291, 7.236, 18.482], [1.102, 0.192, 18.649], [10.476, 6.275, 13.864], [2.55, 5.145, 16.164], [3.976, 1.95, 16.898], [1.741, 9.2, 16.65], [8.076, 8.645, 16.732], [9.389, 4.545, 17.003], [6.434, 7.13, 18.629], [3.86, 7.25, 18.05], [0.377, 6.48, 16.371], [10.479, 8.929, 18.876], [6.346, 3.602, 18.554], [3.982, 5.165, 12.98], [3.697, -0.112, 18.202], [8.106, 6.808, 15.543], [2.478, 0.428, 16.687], [3.04, 0.21, 14.89], [3.9, 3.92, 16.311], [9.456, 5.556, 15.383], [4.483, 6.956, 12.495], [8.723, 10.008, 17.95]]}, "run_times": ["melt and quench of 2 cells with the learned potential PET-MAD, 64 runs (169 atoms): 2,224 to 4,476 s each on 4 vCPUs (AMD EPYC, Intel Xeon).", "r²SCAN relaxation, 128 runs (169 atoms): 119 to 1,225 s each on 16 vCPUs (AMD EPYC, Intel Xeon).", "HSE06 single point, 4 runs (169 atoms): 440 to 830 s each on 16 vCPUs (AMD EPYC, Intel Xeon)."]}